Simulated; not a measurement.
{"formula": "YCu2ScTe4", "space_group": "P2/m", "property": "quasiparticle band gap", "method": {"name": "G₀W₀ from r²SCAN with the DFT code's correction for the incomplete basis, without phonons or spin–orbit coupling, but for the values that name the coupling", "program": "The DFT code, with the basis correction from", "known_error": "In our tests on 40 compounds of Cu, G₀W₀ from r²SCAN with the basis correction and the self-energy's diagonal alone missed 26 measured band gaps by 0.3 eV on average (by 14% in the median) and by 0.8 at worst, and was too wide in 6 and too narrow in 20. It lay from 0.19 eV below to 0.78 eV above the 14 measured optical gaps, which excitons can lower, and differed from them by 7% in the median. Spin–orbit coupling was included in those tests."}, "notes": ["For the gap with spin–orbit coupling, each band edge is moved as the coupling moves it in r²SCAN.", "Coordinates of k are in the reciprocal axes of the conventional cell."], "values": {"band_gap_eV": 0.95, "gap_type": "indirect", "valence_top_at": "Γ", "conduction_bottom_at": "zone-boundary point k = (0.5, 0.5, −0.5)", "least_direct_gap_eV": 1.34, "least_direct_gap_at": "Γ", "numerical_error_eV": 0.25, "quasiparticle_weight_at_valence_top": 0.75, "quasiparticle_weight_at_conduction_bottom": 0.74, "gap_between_the_same_states_in_r²SCAN_eV": 0.32, "gap_between_the_same_states_with_bare_exchange_eV": 7.0, "band_gap_with_spin_orbit_eV": 0.75, "least_direct_gap_with_spin_orbit_eV": 1.14}, "structure": {"cell": {"a": 6.823, "b": 4.247, "c": 7.403, "beta": 92.5}, "sites": [["Y", "1a", 0, 0, 0], ["Cu", "2m", 0.3754, 0, 0.3522], ["Sc", "1f", 0, 0.5, 0.5], ["Te", "2m", 0.245, 0, 0.6725], ["Te", "2n", 0.2621, 0.5, 0.1811]], "relaxed_in": "r²SCAN+rVV10", "starting_structure": "a calculated one, made by putting other elements into a structure from the Materials Project or the Crystallography Open Database and relaxing it with the learned potential PET-OMat"}, "ground_state": {"method": "r²SCAN+rVV10", "program": "dft", "energy_above_hull_meV_per_atom": 29, "band_gap_eV": 0.31, "band_gap_with_spin_orbit_eV": 0.11, "magnetic_order": "none"}, "notes_on_the_results": {"notes": ["G₀W₀ starts from r²SCAN without rVV10, whose gap on this structure is 0.32 eV.", "On 72 k-points, with the screening and the empty bands cut off at 100 eV, G₀W₀'s gap is an unconverged 0.78 eV between the final edge states. Extrapolating the mesh, from 36 and 72 points, changes that by +0.01 eV. The DFT code's own correction for the incomplete basis, taken from two further runs on that finer mesh, one without it and one with it and with the program's own choice of bands and screening cutoff, changes it by +0.16 eV. The numerical error is about ±0.25 eV, mostly from the basis. The basis's share of that error isn't measured for this crystal, but is taken as 40% of the correction, and at least 0.25 eV.", "The compact d levels of Cu converge very slowly with the basis in GW, so where they form a band edge, the gap rests on the DFT code's correction for that basis, and may be off by a few tenths of an eV.", "As is usual, this G₀W₀ takes only the self-energy's diagonal, and linearises the quasiparticle equation. The weights Z are from the runs without the basis correction.", "The DFT code gives the quasiparticle levels and their correction for the basis, and our own scripts extrapolate them in k-points and interpolate them onto a denser mesh of k-points."]}, "run_times": {"this_property": ["G₀W₀@r²SCAN quasiparticle energies with their ground state (8 atoms, 36 k-points, 549 bands, 100 eV screening cutoff): 25 s on 16 vCPUs (Intel Xeon).", "G₀W₀@r²SCAN quasiparticle energies with their ground state (8 atoms, 72 k-points, 549 bands, 100 eV screening cutoff): 36 s on 60 vCPUs (Intel Xeon).", "r²SCAN+rVV10 single point with band energies (8 atoms, 120 k-points, bands at 30 k-points): 19 s on 4 vCPUs (Intel Xeon).", "G₀W₀@r²SCAN quasiparticle energies without the basis correction, with their ground state (8 atoms, 72 k-points, 549 bands, 100 eV screening cutoff): 14 min on 4 vCPUs (Intel Xeon).", "G₀W₀@r²SCAN quasiparticle energies with the basis correction, with their ground state (8 atoms, 72 k-points, 349 bands, 100 eV screening cutoff): 10 min on 4 vCPUs (Intel Xeon).", "r²SCAN single point, 2 runs (8 atoms): 7 s (48 k-points) and 16 s (180 k-points) on 4 vCPUs (AMD EPYC).", "r²SCAN single point with band energies (8 atoms, 120 k-points, bands at 155 k-points): 9 s on 16 vCPUs (AMD EPYC).", "r²SCAN single point with band energies (8 atoms, 120 k-points, bands at 10 k-points): 13 s on 4 vCPUs (AMD EPYC).", "r²SCAN+SOC single point with band energies (8 atoms, 72 k-points, with a search for the band edges over many further k-points): 10 s on 16 vCPUs (Intel Xeon).", "Together these used 2.5 vCPU-hours."]}}